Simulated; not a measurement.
{"formula": "Ge3N4", "space_group": "Fd-3m", "property": "relaxed structure and ground state", "method": {"name": "rVV10", "program": "VASP 6.6.1", "in_general": "The crystal is relaxed with density functional theory in VASP, a plane-wave PAW code, using rVV10, a nonlocal van der Waals functional, with spin. DFT starts from a learned potential's guess (PET-MAD or PET-OMat) where that lies near the starting structure, and from the starting structure too where the guess goes far. A few collinear magnetic orders are tried wherever a moment survives, and the relaxation keeps the starting symmetry unless such an order lowers it. All this is at 0 K, for perfectly ordered crystals, without zero-point energy, spin–orbit coupling or a Hubbard U. VASP gives the energies, forces and stresses, and our own optimiser moves the atoms and the cell, with the stress corrected for the finite cutoff."}, "values": {"volume_Å3_per_atom": 10.53, "density_g_per_cm3": 6.17, "formation_energy_eV_per_atom": 0.081, "band_gap_eV": 1.45, "least_direct_gap_eV": 1.45, "magnetic_order": "none"}, "structure": {"origin_choice": 2, "cell": {"a": 8.385}, "sites": [["Ge", "8a", 0.125, 0.125, 0.125], ["Ge", "16d", 0.5, 0.5, 0.5], ["N", "32e", 0.2583, 0.2583, 0.2583]], "relaxed_in": "rVV10", "starting_structure": "a calculated one from the Materials Project", "before_relaxation": {"space_group": "Fd-3m", "origin_choice": 2, "cell": {"a": 8.312}, "sites": [["Ge", "8a", 0.125, 0.125, 0.125], ["Ge", "16d", 0.5, 0.5, 0.5], ["N", "32e", 0.2582, 0.2582, 0.2582]]}}, "notes_on_the_results": {"notes": ["Relaxed Ge₃N₄: space group Fd-3m, 14 atoms in the primitive cell, 10.53 Å³ per atom, 6.17 g/cm³", "Neighbours: Ge1 has 4 N at 1.94 Å [GeN₄ tetrahedron]. Ge2 has 6 N at 2.03 Å [GeN₆ octahedron, angles 86 to 94°]. N has 4 Ge (1 at 1.94 and 3 at 2.03 Å). The shortest Ge–Ge distance is 2.96 Å.", "Formation energy: 0.081 eV per atom, from Ge (space group Fd-3m) and N₂ molecules.", "Magnetism: no moments survive from a start with parallel spins.", "Band gap (rVV10): 1.45 eV, direct, at Γ. The valence bands are as high at a point near k = (0.57, 0.57, 0), to within 0.01 eV. Here k is in the reciprocal axes of the conventional cell."]}, "run_times": {"this_calculation": ["VASP, rVV10 single point, 2 runs (14 atoms): 32 s (3×3×3 k-mesh, spin-polarised, light settings) and 35 s (5×5×5 k-mesh) on 16 vCPUs.", "The learned potential PET-OMat, finite-difference Hessian to precondition DFT's relaxation (14 atoms): 9 s on 4 vCPUs (AMD EPYC).", "VASP, rVV10 relaxation (14 atoms, 3×3×3 k-mesh, 3 steps): 70 s on 16 vCPUs (AMD EPYC).", "VASP, rVV10 single point with band energies (14 atoms, 4×4×4 k-mesh, bands at 41 k-points): 99 s on 16 vCPUs (AMD EPYC).", "Together these used 64 vCPU-minutes."]}}